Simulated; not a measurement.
{"formula": "Rb2ScPu3O12", "space_group": "C2/m", "property": "magnetic ground state among collinear orders", "method": {"name": "r²SCAN+U (U = 1 eV on Pu)", "program": "dft", "known_error": "Our tests don't give its error for the magnetic order of a compound of Np or Pu, and it can choose the wrong order, or give one to a crystal that really has none."}, "notes": ["The moments are spins alone, and a site's is that within a sphere whose radius is about 0.4 of its atom's shortest bond.", "A label such as Pu1 counts that element's sites, in the structure's order.", "The values with spin–orbit coupling rest on a further run, with no atom moved and the spins started along c. All the others leave it out. A small change in an actinide's spin doesn't show that the coupling matters little.", "The moments on plutonium are the spins alone, without the orbital moment, which opposes the spin and is usually as large or larger. The real moments on plutonium, and their order, may be quite different, or they may vanish.", "With spin–orbit coupling a gap in r²SCAN+U is usually too narrow, so it needn't be nearer the real one than the gap without.", "With a U, an order of the f orbitals can distort a crystal far more than it really does."], "caution": "Some of these results are doubtful; see the notes after them.", "structure": {"cell": {"a": 12.807, "b": 7.928, "c": 7.425, "beta": 121.74}, "sites": [["Rb", "4i", 0.3796, 0, 0.6653], ["Sc", "2a", 0, 0, 0], ["Pu", "2c", 0, 0, 0.5], ["Pu", "4e", 0.25, 0.25, 0], ["O", "4i", 0.0683, 0, 0.3302], ["O", "4i", 0.3156, 0, 0.0443], ["O", "8j", 0.124, 0.1906, 0.0572], ["O", "8j", 0.138, 0.2067, 0.6989]], "relaxed_in": "r²SCAN+U (U = 1 eV on Pu)", "starting_structure": "a calculated one from the Alexandria database"}, "values": {"magnetic_order": "antiferromagnetic", "kind_of_order_is_decided_in_this_method": true, "net_moment_μB_per_formula_unit": 0.0, "site_moments_μB": {"Pu1": [2.55, -2.55], "Pu2": [1.22, -1.22], "O4": [0.1, -0.1], "O2": [0.11, -0.11], "O3": [0.07, -0.07], "O1": [0.15, -0.15]}, "with_spin_orbit": {"sizes_of_spin_moments_μB": {"Pu": {"from": 1.13, "to": 2.42}}}, "without_it_on_the_same_k_points": {"sizes_of_spin_moments_μB": {"Pu": {"from": 1.22, "to": 2.55}}}, "list_of_orders": [{"order": "the ground state's order (spins opposed in none of the Pu1–Pu2 pairs at 3.93 Å, none of the Pu2–Pu2 pairs at 3.96 Å and all of the Pu1–Pu2 pairs at 6.36 Å)", "energy_meV_per_magnetic_atom": -1.1}, {"order": "parallel spins", "energy_meV_per_magnetic_atom": 0}, {"order": "spins opposed in half of the Pu1–Pu2 pairs at 3.93 Å, all of the Pu2–Pu2 pairs at 3.96 Å, half of the Pu1–Pu2 pairs at 6.36 Å and none of the Pu2–Pu2 pairs at 6.40 Å", "energy_meV_per_magnetic_atom": 2.1}, {"order": "spins opposed in all of the Pu1–Pu2 pairs at 3.93 Å, none of the Pu2–Pu2 pairs at 3.96 Å and none of the Pu1–Pu2 pairs at 6.36 Å", "energy_meV_per_magnetic_atom": 15.1}]}, "ground_state": {"method": "r²SCAN+U", "program": "dft", "energy_above_hull_meV_per_atom": 101}, "notes_on_the_results": {"notes": ["By their coarse meshes of k-points, the list's energies can be several meV off.", "The crystal's relaxation began in space group R-3m with 18 atoms in the primitive cell, and didn't keep that symmetry.", "Spins are parallel out to 3.96 Å, and opposed in all of the Pu1–Pu2 pairs at 6.36 Å and in all of the Pu2–Pu2 pairs at 6.40 Å.", "This is the lowest state found from 11 collinear starts. The list's distances and energies, per Pu, are from rougher runs with fewer k-points, on the structure relaxed from parallel spins. With the full k-points, and relaxed only where that promised a gain, this state lies 1.1 meV per Pu below parallel spins. Relaxing this order promised next to no gain, so its structure is the one to which the parallel start relaxed. The list leaves out further states, from +2.5 up.", "The electrons with a U may settle in several states, and this is the lowest that a search found in this cell. The orbitals with a U have less symmetry than the starting structure, and the atoms were free to follow. A run that starts from free atoms' orbitals, with high parallel spins, ends instead in a metal. That lies 6 meV per atom above the lowest state that a search of the orbitals finds, with both on a starting guess that a learned potential had relaxed and DFT hadn't.", "The ground state's band edges weren't searched for again with spin–orbit coupling, so its gap with that may be too wide."]}}